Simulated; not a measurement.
{"formula": "MgCdTe2", "space_group": "Pmn2_1", "property": "point defect", "of": {"defect": "F on Te's site", "site": ["Te", "2a", 0, 0.0777, 0.372]}, "method": {"name": "HSE06 supercell at one k-point, with the atoms held where r²SCAN+rVV10 left them after a search in PBEsol, and corrected for its size", "program": "VASP 6.6.1, with our DFT code for the band gap and the permittivities, and pydefect 0.10.1 for the correction"}, "notes": ["Charges from +1 to −1 were calculated, in a supercell of 48 atoms whose images lie 10.9 Å apart. There, at one mean-value k-point, away from Γ, VASP relaxed eleven defect structures with PBEsol, and then, with r²SCAN+rVV10, the best at each charge that the defect held. A relaxation stops, often at its first step in the second functional, once it is predicted to gain under 4 meV more in the first or 8 meV in the second, and that gain is counted. One that runs out of steps may have up to 50 meV left. The size correction (after Kumagai and Oba) uses a static permittivity of 8.4 to 8.8 by axis. Of two sites it is on the one that is lowest at a charge of +1, by 0.33 eV in PBEsol. Its other charges were started only there, and on another site its levels may differ.", "Only the nearest neighbours are listed, so longer bonds may be left out.", "The remaining notes are on the crystal's structure and ground state.", "The gap in r²SCAN+rVV10 is typically 20 to 30% too narrow, by our tests.", "With spin–orbit coupling a gap in r²SCAN+rVV10 is usually too narrow, so it needn't be nearer the real one than the gap without."], "caution": "Some of these results are doubtful; see the notes after them.", "structure": {"cell": {"a": 4.587, "b": 7.908, "c": 7.498}, "sites": [["Mg", "2a", 0, 0.0815, 0], ["Cd", "2a", 0, 0.4142, 0.4996], ["Te", "2a", 0, 0.0777, 0.372], ["Te", "2a", 0, 0.4134, 0.8768]], "relaxed_in": "r²SCAN+rVV10", "starting_structure": "a calculated one from the Alexandria database"}, "values": {"host_band_gap_eV": 2.35, "stable_charges": null, "transition_levels": [{"charges": "+1/-1", "above_valence_band_eV": null, "below_conduction_band_eV": null}]}, "ground_state": {"method": "r²SCAN+rVV10", "program": "our DFT code", "energy_above_hull_meV_per_atom": 3, "magnetic_order": "none"}, "notes_on_the_results": {"notes": ["VASP then ran HSE06 on four of the defect's structures and on the perfect cell, with the atoms held. Those are the states that were stable in r²SCAN or might become so, and the hybrid hasn't tested any other charge. The valence-band top is the perfect cell's highest level, moved by r²SCAN's step from its k-point to the true top, and the gap of 2.4 eV is HSE06's by our DFT code. These values leave out spin–orbit coupling, which narrows the ground state's gap by 0.22 eV.", "As the Fermi level rises through the gap, the defect's charge seems to go from +1 to −1. (+1/−1) isn't settled: at a charge of 0, the study in r²SCAN, with self-interaction taken out, traps its electron, and the hybrid binds it less than that study does, and by under 0.6 eV if at all, on a structure from that study. Whatever that state's energy, the charges +1 and −1 cross 1.71 eV above the valence-band top and 0.64 eV below the conduction-band bottom, so the donor level is at least that deep. The charge of −1 may not be stable at all, since the state at a charge of 0 may lie lower.", "Counting from the valence-band top, the study from r²SCAN+rVV10's energies, in the same gap, has (+1/−1) at 1.54 eV.", "At a charge of +1, it has 2 Mg at 1.92 Å, where Te had 3 Mg at 2.79 Å and 1 Cd at 2.83 Å (of which 1 Mg is now 4.28 Å away and 1 Cd is now 4.23 Å away), and lies 1.0 Å off the site, and one Mg atom has moved 0.8 Å away from the defect's site. At a charge of −1, it has 2 Mg at 1.91 Å, where Te had 3 Mg at 2.79 Å and 1 Cd at 2.83 Å (of which 1 Mg is now 3.53 Å away and 1 Cd is now 3.21 Å away), and lies 1.4 Å off the site, and one Cd atom has moved 1.2 Å towards the defect's site.", "These further numbers aren't settled. A state at a charge of 0 isn't counted, since a carrier is bound less than in r²SCAN with its self-interaction taken out. If it is counted, then by HSE06's own states, at +1, 0 and −1, the metastable (+1/0) lies 0.30 eV below the conduction-band bottom.", "Another form of this crystal is 1 meV per atom lower, so this one may be unstable to a distortion that this supercell can't hold."], "on_the_method": {"known_error": "Twenty donors' levels were 0.13 eV from measured ones on average, but the eight deeper than 0.1 eV were 0.3 off and the worst 1.2."}}, "run_times": {"this_property": ["Our DFT code, r²SCAN single point, 2 runs (8 atoms): 7 s (45 k-points) and 14 s (144 k-points) on 4 vCPUs (AMD EPYC).", "Our DFT code, r²SCAN single point with band energies, 2 runs (8 atoms, 45 k-points): 6 s (bands at 4 k-points) and 11 s (bands at 48 k-points) on 4 vCPUs (AMD EPYC).", "Our DFT code, HSE06 single point with band energies (8 atoms, 45 k-points, bands at 2 k-points): 65 s on 16 vCPUs (AMD EPYC).", "Our DFT code, r²SCAN single point with band energies (8 atoms, 72 k-points, bands at 4 k-points): 13 s on 4 vCPUs (AMD EPYC).", "Our DFT code, r²SCAN DFPT Γ-point phonons, permittivity and Born charges with their ground state (8 atoms, 54 k-points, further k-points of its own for the field's response): 58 s on 16 vCPUs (AMD EPYC).", "pydefect, finite-size charge corrections, 14 runs: 2 to 4 s each on 4 vCPUs (AMD EPYC), summing to 33 s.", "Its runs, timed or not, include those on the perfect crystal, and the semilocal search for the defect's structures."]}}